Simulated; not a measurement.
{"formula": "Cs4Ge(P2S6)2", "space_group": "C2/c", "property": "refractive index and optical absorption", "method": {"name": "r²SCAN+rVV10 by independent particles, moved to HSE06's gap, without excitons, local fields, phonons or spin–orbit coupling", "program": "dft", "known_error": "In our tests on 54 crystals with direct gaps over 1.2 eV, it missed the refractive index measured below the gap by 3% on average, while Abbe numbers were about a quarter too high, and absorption near the edge was often only half the measured."}, "notes": ["Local fields, which are strong in a molecule or a molecular ion, would lower the index most along its bonds, and can halve the birefringence.", "The onsets share the error of HSE06's gap. In our tests on 150 semiconductors to which it gave 1 to 4 eV, HSE06 missed the measured gap by 0.3 eV on average, and was up to about 1 eV too narrow in ionic ones.", "The remaining notes are on the crystal's structure and ground state.", "The gap in r²SCAN+rVV10 is typically 20 to 30% too narrow, by our tests."], "values": {"refractive_index_at_long_wavelengths": 2.09, "electronic_permittivity": 4.37, "refractive_index_at_589_nm": 2.18, "refractive_index_at_589_nm_by_polarisation": {"along b": 2.08, "at 4° from a": 2.18, "nearly perpendicular to the ab plane": 2.27}, "birefringence_at_long_wavelengths": 0.16, "birefringence_at_589_nm": 0.187, "abbe_number": 17, "onset_of_direct_absorption_at_1_per_μm_eV": 3.35, "onset_above_band_gap_eV": 0.16, "onset_of_direct_absorption_at_10_per_μm_eV": 4.01, "direct_absorption_at_589_nm_per_μm": 0, "efficiency_of_an_ideal_solar_cell_0.5_μm_thick_by_direct_absorption_percent": 1.9}, "structure": {"cell": {"a": 12.556, "b": 8.243, "c": 24.201, "beta": 101.78}, "sites": [["Cs", "8f", 0.0923, 0.0553, 0.1881], ["Cs", "8f", 0.1907, 0.4873, 0.551], ["Ge", "4e", 0, 0.5008, 0.25], ["P", "8f", 0.0839, 0.3156, 0.869], ["P", "8f", 0.1449, 0.4282, 0.3854], ["S", "8f", 0.0471, 0.2952, 0.4211], ["S", "8f", 0.0576, 0.2259, 0.9401], ["S", "8f", 0.0708, 0.3709, 0.6851], ["S", "8f", 0.1382, 0.3514, 0.2976], ["S", "8f", 0.1746, 0.1934, 0.8249], ["S", "8f", 0.201, 0.0593, 0.5766]], "relaxed_in": "r²SCAN+rVV10", "starting_structure": "a calculated one from the Materials Project"}, "ground_state": {"method": "r²SCAN+rVV10", "program": "dft", "energy_above_hull_meV_per_atom": 0, "magnetic_order": "none"}, "notes_on_the_results": {"notes": ["Every transition is moved up by 0.75 eV, which makes the least direct gap 3.22 eV, as in HSE06. The band gap in HSE06 is 3.19 eV, and without phonons nothing is absorbed between the two.", "The transition across r²SCAN+rVV10's least direct gap, at Γ, is forbidden or nearly so: its Kane energy 2|p|²/m is under 0.01 eV. The first transition at that point whose mean Kane energy is 1 eV or more lies 0.77 eV higher.", "Some polarisation reaches 1 per μm at 3.33 eV, and at 3.43 eV all of them do, a spread of 0.09 eV. The first polarisation lies along b and the last along a, 90° apart.", "Up to 10 eV, the mean ε₂, smoothed by 0.1 eV, has peaks of 4.4 at 5.3 eV and 6.7 at 8.8 eV.", "Sunlight (AM1.5G) offers 1.1 mA/cm² above the band gap of 3.19 eV, of which a film 500 nm thick on a mirror, with no reflection at its front, absorbs 0.7. With only the radiative loss of a perfect absorber with that gap, a film's efficiency would be 1.9%."]}, "run_times": {"this_property": ["HSE06 single point with band energies (42 atoms, 9 k-points, bands at 6 k-points): 39 s on 32 vCPUs (AMD EPYC).", "r²SCAN+rVV10 single point with independent-particle optics (42 atoms, 15 k-points, 357 bands, k·p interpolation between the k-points): 56 s on 16 vCPUs (AMD EPYC).", "r²SCAN+rVV10 single point with independent-particle optics (42 atoms, 15 k-points, 1 k-point for the optics, 77 empty bands): 53 s on 16 vCPUs (AMD EPYC).", "Together these used 50 vCPU-minutes."]}}